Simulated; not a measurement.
{"material": "Zn(0001) on CeO₂(111) (fluorite structure)", "family": "metal films on oxides and halides", "design": {"metal": "Zn(0001)", "substrate": "CeO2(111)"}, "interface": "Zn(0001) on CeO₂(111) (fluorite structure)", "metal_structure": "hcp", "model": "A clean film on a clean face, at 0 K. It is strained to a common cell with at least six of its atoms to a layer, and never to a smaller one or a multiple of that, even where the two lattices match, so it usually meets the face at many different sites. The work of adhesion is the work to part them, or twice the metal's surface energy if that is less. The contact angle follows from it by the Young–Dupré equation.", "method": "r²SCAN+rVV10 with PAW at 450 eV, in the DFT code. The learned potential PET-MAD searched for the face's reconstruction and the film's placing, and DFT relaxed the lowest that it found, with the ceramic's lower half held and the film's outer layers rigid. There is no dipole correction. Each material's crystal and surface energy, and an insulator's band edges, were calculated once beforehand, and aren't among this design's timed runs.", "check_against_measurements": {"summary": "The work of adhesion was compared with published wetting, mostly read at second hand (Harding 1970, Ogino 1973, Li 1992, Gladkikh 2015, and others). Nearly all is of liquid drops, whose works were divided by 0.78, the median ratio of the liquids' measured tensions to the calculated surface energies. On 46 pairs, changes were 0.73 J/m² off, against 0.84 for predicting none, but changes of substrate alone were no better than predicting none, and Fe, Co and Ni on silica came out about 1 J/m² too low. So the least change is supported only for a change of metal. A single contact angle, fitted to all pairs, does better, at 0.60. Pairs that reacted in the laboratory were left out, though some are allowed here, such as Ti on MgO. The angle was not scored, and the height and the barrier are unchecked. Three pairs that were found later, on Y₂O₃ and BaTiO₃, were missed by 0.4 to 0.6 J/m², and leave those figures nearly as they are. Only 16 of the listed crystals were compared, so the rest are unchecked, as are films of Sb, Bi and compounds.", "properties": {"work of adhesion": {"bar": "missed, with an error in a change of 0.73 J/m² where at most 0.45 was allowed, and 73% of signs right where 80% were needed", "least_change_taken_as_resolved": "0.8 J/m²"}}, "failed": {"a work of adhesion's change between two substrates": "an error in a change of 0.68 J/m², against a bar of 0.45 and 0.60 for predicting no change"}}, "warnings": ["A barrier below about 1 eV may be no barrier at all, since r²SCAN's Fermi level stops near its own conduction edge, which lies up to 0.8 eV below HSE06's.", "There is no Hubbard U, and no spin unless the metal is a magnet, so electrons that pass to the oxide's cations are poorly described."], "work_of_adhesion_J_per_m2": 0.96, "work_to_part_J_per_m2": 0.96, "work_to_part_before_sides_relax_J_per_m2": 1.57, "work_to_part_by_PET_MAD_J_per_m2": 1.02, "given_back_as_sides_relax_J_per_m2": {"film": 0.39, "ceramic": 0.21}, "contact_angle_degrees": 48, "metal_surface_energy_J_per_m2": 0.58, "ceramic_surface_energy_mean_of_both_faces_J_per_m2": 1.06, "first_layer_above_highest_ceramic_atom_angstrom": 2.29, "first_layer_to_nearest_ceramic_atom": {"Zn–O": {"least_angstrom": 2.02, "mean_angstrom": 2.75, "film_atoms": 9, "film_atoms_near_the_least": 4, "near_means_within_angstrom": 0.35}, "Zn–Ce": {"least_angstrom": 3.21, "mean_angstrom": 3.64, "film_atoms": 9, "film_atoms_near_the_least": 4, "near_means_within_angstrom": 0.35}}, "in_the_top_angstrom_of_a_cell_of_the_bare_face": "1 O and 1 Ce", "area_angstrom2": 50.9, "film_principal_strains": [-0.0237, -0.0237], "angle_as_laid_between_film_shortest_in_plane_bond_and_face_shortest_repeat_degrees": 0.0, "k_mesh": [4, 4, 1], "electron_barrier_with_HSE06_edges_eV": 0.84, "ceramic_HSE06_gap_on_its_mesh_eV": 3.7, "barrier_range_over_the_middle_atoms_eV": 0.4, "barrier_definition": "The bulk's HSE06 conduction edge, lined up on the electrostatic potential at the slab's middle atoms, less the slab's r²SCAN+rVV10 Fermi level. The range is the span of those atoms' line-ups. That span is between single sites of a thin, relaxed slab, and isn't the mean's error. In 173 test designs the innermost atoms alone moved the mean by at most about 0.25 eV.", "bulk_HSE06_and_r2SCAN_edges_seconds_on_16_CPUs": 5, "structure_relaxed_by_PET_MAD": {"cell_angstrom": [[3.833, 6.639, 0.0], [-7.666, 0.0, 0.0], [0.0, 0.0, 29.038]], "elements": ["O", "O", "O", "O", "Ce", "Ce", "Ce", "Ce", "O", "O", "O", "O", "O", "O", "O", "O", "Ce", "Ce", "Ce", "Ce", "O", "O", "O", "O", "O", "O", "O", "O", "Ce", "Ce", "Ce", "Ce", "O", "O", "O", "O", "Zn", "Zn", "Zn", "Zn", "Zn", "Zn", "Zn", "Zn", "Zn", "Zn", "Zn", "Zn", "Zn", "Zn", "Zn", "Zn", "Zn", "Zn", "Zn", "Zn", "Zn", "Zn", "Zn", "Zn", "Zn", "Zn", "Zn", "Zn", "Zn", "Zn", "Zn", "Zn", "Zn", "Zn", "Zn", "Zn"], "positions_angstrom": [[-0.001, 2.213, 5.5], [1.915, 5.532, 5.5], [-3.835, 2.213, 5.5], [-1.918, 5.532, 5.5], [-1.918, 1.107, 6.263], [-0.002, 4.426, 6.263], [-5.751, 1.107, 6.263], [-3.835, 4.426, 6.263], [-0.001, 6.639, 7.05], [-1.918, 3.319, 7.05], [3.832, 6.639, 7.05], [1.915, 3.319, 7.05], [-1.918, 1.106, 8.576], [-0.001, 4.426, 8.576], [-5.751, 1.106, 8.576], [-3.834, 4.426, 8.576], [-3.833, 0.0, 9.373], [-1.917, 3.32, 9.373], [0.0, 0.0, 9.373], [1.917, 3.32, 9.373], [0.008, 2.22, 10.214], [1.916, 5.524, 10.214], [-3.846, 2.223, 10.23], [-1.908, 5.528, 10.218], [0.036, 6.662, 11.789], [-1.917, 3.278, 11.792], [3.814, 6.652, 11.767], [1.903, 3.327, 11.818], [-0.002, 2.218, 12.54], [1.911, 5.534, 12.539], [-3.836, 2.216, 12.553], [-1.925, 5.54, 12.477], [-1.834, 1.058, 13.571], [-0.065, 4.468, 13.464], [-5.75, 1.093, 13.396], [-3.821, 4.436, 13.394], [-4.927, 7.271, 15.372], [0.15, 6.989, 16.297], [-5.889, 5.004, 16.38], [-2.19, 7.236, 15.307], [-0.637, 4.795, 15.327], [-3.442, 9.236, 16.376], [-3.531, 4.918, 15.307], [1.689, 9.654, 16.297], [-0.845, 9.341, 16.33], [1.916, 7.747, 17.997], [-0.74, 7.804, 18.767], [0.527, 5.623, 18.768], [-3.307, 7.781, 18.792], [-2.021, 5.592, 18.443], [3.06, 10.007, 18.771], [-4.56, 5.61, 18.795], [0.538, 10.015, 18.766], [-2.044, 10.031, 18.576], [-4.589, 7.075, 21.168], [0.522, 7.075, 21.168], [-5.867, 4.862, 21.168], [-2.034, 7.075, 21.168], [-0.756, 4.862, 21.168], [-3.311, 9.288, 21.168], [-3.311, 4.862, 21.168], [1.8, 9.288, 21.168], [-0.756, 9.288, 21.168], [1.8, 7.812, 23.538], [-0.756, 7.812, 23.538], [0.522, 5.599, 23.538], [-3.311, 7.812, 23.538], [-2.034, 5.599, 23.538], [3.077, 10.026, 23.538], [-4.589, 5.599, 23.538], [0.522, 10.026, 23.538], [-2.034, 10.026, 23.538]]}, "structure_relaxed_by_DFT": {"cell_angstrom": [[3.833, 6.639, 0.0], [-7.666, 0.0, 0.0], [0.0, 0.0, 29.038]], "elements": ["O", "O", "O", "O", "Ce", "Ce", "Ce", "Ce", "O", "O", "O", "O", "O", "O", "O", "O", "Ce", "Ce", "Ce", "Ce", "O", "O", "O", "O", "O", "O", "O", "O", "Ce", "Ce", "Ce", "Ce", "O", "O", "O", "O", "Zn", "Zn", "Zn", "Zn", "Zn", "Zn", "Zn", "Zn", "Zn", "Zn", "Zn", "Zn", "Zn", "Zn", "Zn", "Zn", "Zn", "Zn", "Zn", "Zn", "Zn", "Zn", "Zn", "Zn", "Zn", "Zn", "Zn", "Zn", "Zn", "Zn", "Zn", "Zn", "Zn", "Zn", "Zn", "Zn"], "positions_angstrom": [[-0.001, 2.213, 5.5], [1.915, 5.532, 5.5], [-3.835, 2.213, 5.5], [-1.918, 5.532, 5.5], [-1.918, 1.107, 6.263], [-0.002, 4.426, 6.263], [-5.751, 1.107, 6.263], [-3.835, 4.426, 6.263], [-0.001, 6.639, 7.05], [-1.918, 3.319, 7.05], [3.832, 6.639, 7.05], [1.915, 3.319, 7.05], [-1.918, 1.106, 8.576], [-0.001, 4.426, 8.576], [-5.751, 1.106, 8.576], [-3.834, 4.426, 8.576], [-3.833, 0.0, 9.373], [-1.917, 3.32, 9.373], [0.0, 0.0, 9.373], [1.917, 3.32, 9.373], [0.007, 2.219, 10.207], [1.914, 5.522, 10.207], [-3.845, 2.219, 10.219], [-1.905, 5.525, 10.194], [0.04, 6.659, 11.768], [-1.915, 3.274, 11.769], [3.828, 6.642, 11.737], [1.909, 3.323, 11.801], [0.004, 2.208, 12.498], [1.92, 5.528, 12.498], [-3.829, 2.208, 12.508], [-1.917, 5.53, 12.434], [-1.8, 1.039, 13.518], [-0.065, 4.463, 13.43], [-5.739, 1.084, 13.354], [-3.811, 4.429, 13.355], [-4.815, 7.208, 15.372], [0.299, 7.074, 16.139], [-5.911, 4.968, 16.227], [-2.139, 7.204, 15.292], [-0.71, 4.832, 15.331], [-3.428, 9.275, 16.223], [-3.473, 4.89, 15.292], [1.689, 9.478, 16.136], [-0.857, 9.346, 16.22], [1.809, 7.797, 18.181], [-0.789, 7.819, 18.578], [0.471, 5.622, 18.552], [-3.339, 7.806, 18.606], [-2.073, 5.618, 18.569], [3.027, 10.051, 18.568], [-4.603, 5.616, 18.591], [0.493, 10.041, 18.577], [-2.078, 10.045, 18.545], [-4.614, 7.092, 20.935], [0.497, 7.092, 20.935], [-5.892, 4.879, 20.935], [-2.059, 7.092, 20.935], [-0.781, 4.879, 20.935], [-3.337, 9.305, 20.935], [-3.337, 4.879, 20.935], [1.774, 9.305, 20.935], [-0.781, 9.305, 20.935], [1.774, 7.83, 23.305], [-0.781, 7.83, 23.305], [0.497, 5.617, 23.305], [-3.336, 7.83, 23.305], [-2.059, 5.617, 23.305], [3.052, 10.043, 23.305], [-4.614, 5.617, 23.305], [0.497, 10.043, 23.305], [-2.059, 10.043, 23.305]]}, "notes_on_the_results": {"warnings": ["The ceramic's top, from which the height is taken, is at its highest O, and 0.27 Å above the bare face's. Of the atoms in its outer 1 Å, 4 of 4 O have risen by 0.11 to 0.27 Å. The rest have kept their heights within 0.1 Å."]}, "run_times": ["search of a film's placings with PET-MAD (72 atoms): 57 s on 16 vCPUs (AMD EPYC).", "r²SCAN+rVV10 relaxation of a slab, 3 runs (36 to 72 atoms): 112 to 1,695 s each on 16 vCPUs (AMD EPYC).", "r²SCAN+rVV10 relaxation of a slab, 2 runs (36 atoms): 66 to 277 s each on 16 vCPUs (AMD EPYC).", "r²SCAN+rVV10 levels of a slab (72 atoms): 501 s on 16 vCPUs (Intel Xeon)."]}